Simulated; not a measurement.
{"formula": "BaAg2Zn3", "space_group": "C2/m", "property": "Bader charges", "method": {"name": "r²SCAN, with Bader's analysis of the density", "program": "our DFT code", "known_error": "In our tests on over 100 crystals, our DFT code's and VASP's mean charges of an element differed by 0.01 e in the median, and by about 0.3 e at most, in perchlorates, where our DFT code's match a calculation with all the electrons."}, "notes": ["A Bader charge is not an oxidation state: in a salt it's usually smaller, and in an alloy it also counts how the atoms share the space.", "Our own script averages the atoms' charges, and gives any maximum of the density on a bond between two like atoms of a non-metal or metalloid to those atoms.", "Electrons between the atoms, as in an electride, count as an atom's unless the density has a maximum there."], "structure": {"cell": {"a": 16.606, "b": 4.493, "c": 7.882, "beta": 114.85}, "sites": [["Ba", "4i", 0.1521, 0, 0.0853], ["Ag", "4i", 0.1693, 0, 0.6239], ["Ag", "4i", 0.4783, 0, 0.8055], ["Zn", "4i", 0.0042, 0, 0.3457], ["Zn", "4i", 0.3076, 0, 0.54], ["Zn", "4i", 0.4135, 0, 0.3679]], "relaxed_in": "r²SCAN", "starting_structure": "a calculated one from the Alexandria database"}, "values": {"mean_charges_e": {"Ba": 1.25, "Ag": -0.63, "Zn": 0.0}, "mean_basin_volumes_Å3": {"Ba": 30.0, "Ag": 25.4, "Zn": 17.5}}, "ground_state": {"method": "r²SCAN", "program": "our DFT code", "energy_above_hull_meV_per_atom": 83, "magnetic_order": "none"}, "notes_on_the_results": {"notes": ["The remaining notes are on the crystal's structure and ground state.", "Another structure of this formula, one from Alexandria in space group Cmcm, lies 49 meV per atom below the crystal."]}, "run_times": {"this_property": ["Our DFT code, r²SCAN single point with Bader charges (12 atoms, 384 k-points): 13 s on 16 vCPUs (AMD EPYC)."]}}